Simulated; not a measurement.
{"formula": "CuGaS2", "space_group": "I-42d", "property": "core-level shift in X-ray photoemission", "of": {"line": "Cu 2p", "reference": "copper, in space group 225"}, "method": {"name": "r²SCAN without spin–orbit coupling, with a core electron taken out of one atom in a supercell of 64 atoms, and the valence electrons relaxed (ΔSCF). Our own script subtracts the reference crystal's result", "program": "VASP 6.6.1, with our DFT code and pydefect 0.10.1 for a charged supercell's images", "known_error": "In our tests on 31 lines of mostly covalent crystals with a gap and no oxygen or halogen, it missed the measured shifts by 0.3 eV on average, usually too high, and by about 0.9 in diamond, AlN and ZnS, while in ionic oxides most shifts were about 1 eV too high."}, "notes": ["The hole leaves the supercell charged. The screening part includes a correction of +0.26 eV for its periodic images, with the electrons' permittivity of 7.4 that our DFT code gives in r²SCAN.", "Counted from the valence band's top, as the known error's measurements of such crystals are too, a shift tells as much of that top as of the atom's charge. Counted from the Fermi level, as most spectra are, the line would lie higher by up to that top's real distance from the conduction band. The top is r²SCAN's, whose error differs between kinds of state, so a small shift between two crystals with unlike tops may be the functional's.", "A positive shift is a higher binding energy than the reference's. The initial-state part is from the level's depth in the ground state, and the screening part is positive where the hole is screened less well than in the reference. Satellites, vibrations and surfaces are left out.", "The level's depth is from the crystal's own cell, and the screening part from two runs of the supercell with the same settings, with the hole and without. There the hole's atom is a species of its own, and the others may have softer PAW files.", "The reference was calculated at its measured structure.", "The remaining notes are on the crystal's structure and ground state.", "r²SCAN puts Cu's and Ag's filled d levels too high, so such a compound's gap is typically 0.6 to 1.1 eV too narrow, and can close."], "values": {"binding_energy_from_the_valence_band_top_eV": 932.37, "binding_energy_shift_eV": -0.33, "initial_state_part_eV": -1.38, "screening_part_eV": 1.05, "counted_from": "the valence band's top", "reference_counted_from": "the Fermi level"}, "structure": {"cell": {"a": 5.319, "c": 10.511}, "sites": [["Cu", "4a", 0, 0, 0], ["Ga", "4b", 0, 0, 0.5], ["S", "8d", 0.25, 0.25, 0.125]], "relaxed_in": "r²SCAN", "starting_structure": "a measured one from the Crystallography Open Database"}, "ground_state": {"method": "r²SCAN", "program": "our DFT code", "energy_above_hull_meV_per_atom": 0, "magnetic_order": "none"}, "run_times": {"this_property": ["Our DFT code, r²SCAN DFPT permittivity and Born charges with their ground state (8 atoms, 147 k-points, 147-point k-mesh for the density and further k-points of its own for the field's response): 20 s on 16 vCPUs (AMD EPYC).", "pydefect, image-charge correction: 1 s on 4 vCPUs (AMD EPYC).", "Its runs, timed or not, include those on its reference."]}}